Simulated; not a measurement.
{"step": "Ir(chd)* → Ir(cyclo[CH2CHCHCHCHCH])* + H*", "abbreviations": {"chd": "1,3-cyclohexadiene, C6H8"}, "face": "Ir(100)", "about": "Part of a network of reactions for the thermal atomic layer deposition of Ir on itself. The slab was cut from the crystal at rev-vdW-DF2's lattice (a = 3.859 Å), and is 7.7 Å thick, with its lowest 60% of atoms held. In rev-vdW-DF2 its surface energy is 22% above that of the lowest face that was tried, (111). In rev-vdW-DF2's tests of this slab with Cl, CO and an adatom, a finer k-mesh than the energies' moved an energy of adsorption by up to 0.009 eV (0.5%), a wider cell (where the site was the same) by 0.02 eV (0.9%), and more held layers by 0.06 eV (3.3%), where the percentages are of those energies' mean size. This face is as it was cut. A real clean Ir(100) takes on a denser, nearly hexagonal top layer, which many adsorbates undo, and which wasn't calculated.", "method": "Plane-wave PAW DFT in our DFT code. rev-vdW-DF2 made the structures and vibrations, from starts that learned potentials proposed, and r²SCAN+rVV10, optB88-vdW and RPBE are single points on those structures. optB88-vdW is close kin to rev-vdW-DF2, so their agreement shows little, and RPBE has no dispersion, so it binds large fragments too weakly. A star marks what is adsorbed. Each fragment is alone in its cell on a clean face, where a film that grows is crowded and rough. Energies are electronic, with no zero-point energy unless they say so. The slab is Ir80, with its lowest 48 atoms held, in a cell of 1.19 nm² by 25 Å, with a dipole correction. Its k-mesh is 2×2 shifted for structures and 3×3 shifted for energies, which are extrapolated from a Gaussian smearing of 0.2 eV. Each energy had a search for lower electronic states. rev-vdW-DF2's also tested for a magnet, and the other methods have spin only where it found one. Wavenumbers are with the slab held still, so by the reduced mass the stretch of a bond to one of its atoms is too low, by up to about half where that atom is much the lighter. Reactants and products are each at their lowest found, and apart, from runs that aren't among those timed here. Atoms count as bonded within 1.22 times the sum of their covalent radii plus 0.1 Å, and hollows of different stacking aren't told apart.", "search": "The learned potential PET-MAD began 18 scans and 40 guesses with the bonds half made, and refined the lowest, which it also tried at 24 other places. Another learned potential climbed from 32 copies of the lowest tops. DFT tried 4 of the lowest paths, and a lower one may exist. Moves between sites and conformers are taken to be faster than the step. One calculator jumped between all these structures, which is the likely cause of any warning on its trajectory's energy.", "known_errors": ["Against 15 barriers of small molecules on Ru, Rh, Ir and NiAl, derived from measurements (three are those of functionals that match molecular beams, one of them RPBE), the mean absolute error was 0.41 eV (46% of the mean size) in rev-vdW-DF2, 0.50 (55%) in r²SCAN+rVV10, 0.35 (39%) in optB88-vdW and 0.16 (18%) in RPBE. On average rev-vdW-DF2 put the 7 from the gas 0.56 eV (77%) too low, the 5 splittings on the surface 0.29 eV (31%) too low and the 3 recombinations 0.28 eV (22%) too high. In rev-vdW-DF2, 29 differences between them of over 0.2 eV (0.87 on average) were 58% off, and 86% had the right sign. So rev-vdW-DF2 missed our pass mark (0.2 eV and 25%, with differences under 50% off and 85% right in sign). RPBE met it. Trends between faces are barely tested. No measured case had a halogen, a precursor or a large ligand, or was on Mo or a silicide.", "In all 26 whole reactions that were checked against tabulated enthalpies (of metal halides, carbonyls and RuO₄), all four methods put the way from the gaseous precursor to the film too far uphill, by a mean 1.6 to 1.9 eV a molecule (47% to 57% of the mean size). Their spread doesn't show this error, and how it's shared among the steps is unknown.", "A random 162 steps were searched again on PET-MAD alone, about three times as hard and from another seed. In rev-vdW-DF2 its top was over 0.1 eV lower (about 14% of a typical barrier) in 24, and that much higher in 11. Only 10 of the lower ones were converged saddles that lead to the products, and those were at most 0.5 eV lower.", "As a test of the program alone, VASP made r²SCAN+rVV10 single points on the same structures for 1099 steps of smaller fragments without spin. Its barriers differed from our DFT code's by a mean 0.004 eV (0.6% of their mean size), and by at most 0.03."], "outcome": "The top is a saddle that was converged on DFT's forces, with a negative curvature along its mode. DFT relaxations from its two sides gave the structures before and after it. Those could stop at 0.05 eV/Å, so either may be a shelf and no true minimum.", "top_above_the_reactants_eV": {"rev-vdW-DF2": 0.44, "r²SCAN+rVV10": 0.36, "optB88-vdW": 0.57, "RPBE": 1.09, "range": "0.73 eV, 119% of their mean size (0.21 eV without RPBE)"}, "reaction_energy_eV": {"rev-vdW-DF2": -0.42, "r²SCAN+rVV10": -0.53, "optB88-vdW": -0.35, "RPBE": -0.26, "range": "0.27 eV, 69% of their mean size (0.18 eV without RPBE)", "signs": "agree"}, "rates": {"about": "By transition-state theory, at kT/h over the highest in free energy of the top and the two sides, with no tunnelling, diffusion or count of equivalent paths. Where two fragments meet, a constant is per site, and is to be multiplied by both coverages. The adsorbate's atoms vibrate harmonically on a rigid slab, with imaginary modes and those under 50 cm⁻¹ raised to that, which understates the entropy of what is loosely bound.", "°C": [200, 300, 400], "forward": {"rev-vdW-DF2_zero_point_change_to_the_top_eV": -0.21, "rev-vdW-DF2_prefactor_over_the_top_at_300_°C_per_s": "2.0e+11", "log10_rate_constant_per_s": {"rev-vdW-DF2": [8.8, 9.3, 9.6], "r²SCAN+rVV10": [9.7, 10.0, 10.2], "optB88-vdW": [7.4, 8.1, 8.7], "RPBE": [1.8, 3.5, 4.7], "range": [7.9, 6.5, 5.5], "range_without_RPBE": [2.3, 1.9, 1.5]}}, "backward": {"rev-vdW-DF2_zero_point_change_to_the_top_eV": -0.07, "rev-vdW-DF2_prefactor_over_the_top_at_300_°C_per_s": "5.9e+11", "log10_rate_constant_per_s": {"rev-vdW-DF2": [3.5, 4.9, 6.0], "r²SCAN+rVV10": [3.1, 4.6, 5.7], "optB88-vdW": [2.8, 4.4, 5.5], "RPBE": [-1.9, 0.5, 2.2], "range": [5.4, 4.4, 3.8], "range_without_RPBE": [0.7, 0.5, 0.5]}}}, "in_rev-vdW-DF2": {"apart": {"Ir(chd)*": "Ir to 4 Ir", "Ir(cyclo[CH2CHCHCHCHCH])*": "Ir to 4 Ir", "H*": "H to 2 Ir"}, "along_the_path": {"before": {"eV_against_the_top_on_the_structures_mesh": -0.43, "parting_C11–H12_Å": 1.13, "bonded": "Ir to 4 Ir; C to 1 Ir (×2)"}, "top": {"eV_against_the_top_on_the_structures_mesh": 0.0, "parting_C11–H12_Å": 1.59, "bonded": "Ir to 4 Ir; C to 1 Ir (×3); H to 2 Ir"}, "after": {"eV_against_the_top_on_the_structures_mesh": -0.71, "parting_C11–H12_Å": 2.59, "bonded": "Ir to 4 Ir; C to 1 Ir (×3); H to 2 Ir"}}, "at_the_top": {"bonds_to_the_slab_Å": {"Ir1–Ir(s)": [2.47, 2.59, 2.61, 2.71], "C2–Ir(s)": [2.21], "C11–Ir(s)": [2.46], "H12–Ir(s)": [1.72, 1.96], "C14–Ir(s)": [2.13]}, "own_bonds_Å": {"Ir1–C4": 2.15, "C2–C4": 1.47, "Ir1–C6": 2.13, "C4–C6": 1.43, "C6–C8": 1.52, "C8–C11": 1.54, "C2–C14": 1.5, "C11–C14": 1.49}, "bader_charge_e": -0.05, "bader_charges_e": {"Ir1": 0.09, "C2": -0.07, "C4": -0.1, "C6": -0.1, "C8": 0.05, "C11": -0.09, "C14": -0.1}, "work_function_eV": {"clean": 5.81, "with_it": 4.58}, "d_band_centre_of_the_bonded_atoms_when_clean_eV": -2.02, "largest_move_of_a_slab_atom_Å": 0.23, "wavenumbers_cm-1": "687i 89 102 114 141 179 182 254 316 388 402 503 523 542 592 623 761 787 817 827 851 880 901 929 967 1004 1061 1077 1123 1164 1205 1259 1300 1319 1331 1389 1414 1625 2861 2929 2970 2991 3000 3019 3029", "structure_Å": "Ir1 0.00 0.00 1.75; C2 -2.20 -1.88 2.19; H3 -2.31 -2.96 2.32; C4 -1.15 -1.28 3.04; H5 -0.46 -1.98 3.52; C6 -1.26 0.08 3.47; H7 -0.67 0.37 4.35; C8 -2.58 0.82 3.37; H9 -3.08 0.69 4.35; H10 -2.43 1.90 3.25; C11 -3.58 0.28 2.33; H12 -2.72 1.06 1.25; H13 -4.60 0.63 2.56; C14 -3.53 -1.19 2.07; H15 -4.36 -1.73 2.55; Ir(s) -1.31 -1.63 0.18; Ir(s) -1.20 1.30 0.03; Ir(s) 1.48 -1.52 0.06; Ir(s) 1.50 1.24 0.04; Ir(s) -3.99 1.22 0.10; Ir(s) -4.00 -1.52 0.02"}}, "run_times": ["a search for a fragment's poses with the learned potential PET-MAD (95 atoms): 585 s on 16 vCPUs (Intel Xeon).", "a search for a step's saddles with the learned potential PET-MAD (95 atoms): 1,019 s on 16 vCPUs (Intel Xeon).", "rev-vdW-DF2 search for a saddle and its ends in our DFT code, with the learned potential PET-MAD choosing the steps, 2 runs (95 atoms): 739 to 1,244 s each on 16 vCPUs (AMD EPYC).", "rev-vdW-DF2 relaxation of a slab in our DFT code (80 atoms): 58 s on 16 vCPUs (Intel Xeon).", "rev-vdW-DF2 single point on a slab in our DFT code, with a search for lower electronic states, 3 runs (80 to 95 atoms): 29 to 1,424 s each on 16 vCPUs (AMD EPYC, Intel Xeon).", "r²SCAN+rVV10 single point on a slab in our DFT code, with a search for lower electronic states, 2 runs (80 to 95 atoms): 193 to 234 s each on 16 vCPUs (AMD EPYC).", "optB88-vdW single point on a slab in our DFT code, with a search for lower electronic states, 2 runs (80 to 95 atoms): 49 to 150 s each on 16 vCPUs (AMD EPYC, Intel Xeon).", "RPBE single point on a slab in our DFT code, with a search for lower electronic states, 2 runs (80 to 95 atoms): 56 to 124 s each on 16 vCPUs (AMD EPYC).", "searches for saddles and their ends with a learned potential, and not DFT (95 atoms): 20 s on one shared H100.", "rev-vdW-DF2 force constants of an adsorbate by finite differences in our DFT code, 3 runs (95 atoms): 671 to 2,223 s each on 16 vCPUs (AMD EPYC, Intel Xeon)."]}